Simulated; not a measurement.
{"formula": "Ni5GaBi", "space_group": "P4/mmm", "property": "Bader charges", "method": {"name": "r²SCAN, with Bader's analysis of the density", "program": "our DFT code", "known_error": "In our tests on over 100 crystals, our DFT code's and VASP's mean charges of an element differed by 0.01 e in the median, and by about 0.3 e at most, in perchlorates, where our DFT code's match a calculation with all the electrons."}, "notes": ["A Bader charge is not an oxidation state: in a salt it's usually smaller, and in an alloy it also counts how the atoms share the space.", "Our own script averages the atoms' charges, and gives any maximum of the density on a bond between two like atoms of a non-metal or metalloid to those atoms.", "Electrons between the atoms, as in an electride, count as an atom's unless the density has a maximum there.", "The values leave out spin–orbit coupling."], "structure": {"cell": {"a": 3.608, "c": 7.228}, "sites": [["Ni", "1a", 0, 0, 0], ["Ni", "4i", 0, 0.5, 0.2327], ["Ga", "1c", 0.5, 0.5, 0], ["Bi", "1b", 0, 0, 0.5]], "relaxed_in": "r²SCAN", "starting_structure": "a calculated one from the Open Quantum Materials Database"}, "values": {"mean_charges_e": {"Ni": -0.12, "Ga": 0.45, "Bi": 0.17}, "mean_basin_volumes_Å3": {"Ni": 12.1, "Ga": 10.9, "Bi": 22.8}}, "ground_state": {"method": "r²SCAN", "program": "our DFT code", "energy_above_hull_meV_per_atom": 106, "magnetic_order": "none"}, "run_times": {"this_property": ["Our DFT code, r²SCAN single point with Bader charges (7 atoms, 968 k-points): 33 s on 4 vCPUs (Intel Xeon)."]}}